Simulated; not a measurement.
{"formula": "Sc4FeSe", "space_group": "Pnma", "property": "orbital make-up of the electronic states", "method": {"name": "r²SCAN, with Löwdin's projections of the states", "program": "our DFT code", "known_error": "In our tests on 61 crystals, our DFT code and VASP agreed within 0.05 eV on a centre and 1 point on a share nine times in ten, but another choice of orbitals often changes a share by 10 to 60% of itself, and typically moves a centre by 0.1 eV, or by 0.3 for an early metal's d and 0.7 for a metal's p."}, "notes": ["Our DFT code projects the states on free atoms' orbitals, made orthogonal by Löwdin's method, and our own script averages over energy, so counts and shares are approximate.", "A shell's centre is the mean energy of the middle 80% of its filled states, over all its element's atoms, and its marks are the means around their 10% and 90% points. Its count includes its share of the bonds, so a formally empty shell has one too.", "Energies are from the Fermi level, and states are counted down to −12 eV, or −17 for Sc 3d and Se 4p. A shell may have gaps between its marks, so its centre is a mean and needn't be a level. Weight in a distant band can pull a mark far out, and the centre too.", "Densities of states are of both spins, and are converged to about 5%, except beside narrow peaks and in dips. Those at the Fermi level are averaged over about 0.1 eV, so beside a steep edge they take in its tail.", "The rest of the states lies in shells that aren't named, such as most elements' outer s, or in no orbital, as between the atoms. Most metals' empty p shells aren't projected on, so their neighbours' counts and shares take in part of that weight.", "The d shell of Sc is wide enough to take in part of the neighbours' states, so its weight in the filled states and at the Fermi level can be too high.", "These states are calculated without spin–orbit coupling, which would split Se 4p.", "The remaining notes are on the crystal's structure and ground state.", "r²SCAN can give a metal moments that are too large, or that the real one lacks, and can choose the wrong order."], "values": {"filled_shells": {"Sc 3d": {"electrons_per_atom": 1.9, "centre_eV": -1.54, "lower_mark_eV": -4.4, "upper_mark_eV": -0.3}, "Fe 3d": {"electrons_per_atom": 6.8, "centre_eV": -2.27, "lower_mark_eV": -3.0, "upper_mark_eV": -0.8}, "Se 4p": {"electrons_per_atom": 4.8, "centre_eV": -5.02, "lower_mark_eV": -6.0, "upper_mark_eV": -3.5}}, "states_at_the_fermi_level_per_eV_per_atom": 0.64, "mean_states_per_eV_per_atom_in_ranges_from_the_fermi_level": {"−1.5 to 0 eV": 0.88, "−0.3 to 0 eV": 0.53, "0 to 0.3 eV": 0.93, "0 to 1.5 eV": 1.14}, "shares_at_the_fermi_level_percent": {"Sc 3d": 77, "Fe 3d": 9, "Se 4p": 1, "the rest": 13}, "states_at_the_fermi_level_per_eV_per_atom_of_its_element": {"Sc 3d": 0.73, "Fe 3d": 0.36, "Se 4p": 0.033}}, "structure": {"cell": {"a": 7.134, "b": 3.903, "c": 17.567}, "sites": [["Sc", "4c", 0.0055, 0.25, 0.0677], ["Sc", "4c", 0.0636, 0.25, 0.7862], ["Sc", "4c", 0.1115, 0.25, 0.3538], ["Sc", "4c", 0.1427, 0.25, 0.5408], ["Fe", "4c", 0.2486, 0.25, 0.9366], ["Se", "4c", 0.2358, 0.25, 0.1991]], "relaxed_in": "r²SCAN", "starting_structure": "a calculated one from the Alexandria database"}, "ground_state": {"method": "r²SCAN", "program": "our DFT code", "energy_above_hull_meV_per_atom": 74, "magnetic_order": "antiferromagnetic"}, "notes_on_the_results": {"notes": ["Within 1.5 eV of the Fermi level the density of states, per eV and atom and averaged over about 0.1 eV, is highest (1.60) at −0.90 eV. It stays above half of that from −1.13 to −0.53 eV. Within 1.5 eV of the Fermi level it is lowest (0.52) at −0.30 eV."]}, "run_times": {"this_property": ["Our DFT code, r²SCAN single point with density of states (24 atoms, 135 k-points, 612-point k-mesh for the density of states, spin-polarised): 12 min on 16 vCPUs (Intel Xeon)."]}}